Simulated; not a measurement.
{"formula": "BaInNpO6", "space_group": "P-31c", "property": "electric field gradients and quadrupole couplings", "method": {"name": "r²SCAN", "program": "dft", "known_error": "In our tests on 74 crystals, 83 quadrupole couplings of various elements lay typically 10% from the measured ones, and within 25% four times in five, though small ones can be far off."}, "notes": ["The gradients are for atoms at rest. Vzz is the tensor's principal value of largest size. A coupling is the size of eQVzz/h, for the isotope's tabulated quadrupole moment Q (Stone, IAEA, INDC(NDS)-0833, 2021). The gradients are calculated with harder PAW data than usual, which can change the gradients at elements other than Np by about a tenth.", "Spin–orbit coupling is left out, which can move the gradients at and beside In and Np. In our tests it moved some heavy elements' by next to nothing, and Bi's in Bi₂Se₃ by over half.", "The remaining notes are on the crystal's structure and ground state.", "Where empty 5f levels set the gap, that in r²SCAN can be far narrower than a hybrid functional's, and we haven't tested it against measurement.", "With spin–orbit coupling a gap in r²SCAN is usually too narrow, so it needn't be nearer the real one than the gap without."], "caution": "Some of these results are doubtful; see the notes after them.", "values": {"sites": {"Ba": {"Vzz_1e21_V_per_m2": -6.67, "asymmetry": 0.0, "isotope": "137Ba", "quadrupole_coupling_size_MHz": 38.1, "highest_NQR_line_MHz": 19.0}, "In": {"Vzz_1e21_V_per_m2": 3.42, "asymmetry": 0.0, "isotope": "115In", "quadrupole_coupling_size_MHz": 63.8, "highest_NQR_line_MHz": 10.6}, "Np": {"Vzz_1e21_V_per_m2": 2.17, "asymmetry": 0.0, "Vzz_axis": "along c"}, "O": {"Vzz_1e21_V_per_m2": 2.86, "asymmetry": 0.87, "isotope": "17O", "quadrupole_coupling_size_MHz": 1.77, "highest_NQR_line_MHz": 0.478}}}, "structure": {"cell": {"a": 5.592, "c": 11.406}, "sites": [["Ba", "2b", 0, 0, 0], ["In", "2c", "1/3", "2/3", 0.25], ["Np", "2d", "2/3", "1/3", 0.25], ["O", "12i", 0.0204, 0.3845, 0.6501]], "relaxed_in": "r²SCAN", "starting_structure": "a calculated one from the Alexandria database"}, "ground_state": {"method": "r²SCAN", "program": "dft", "energy_above_hull_meV_per_atom": 156, "magnetic_order": "none"}, "notes_on_the_results": {"notes": ["Where the asymmetry is near 1, Vzz's sign and axis say little."]}, "run_times": {"this_property": ["r²SCAN single point with electric field gradients (18 atoms, 150 k-points, 800 eV cutoff): 98 s on 4 vCPUs (Intel Xeon)."]}}